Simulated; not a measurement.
{"formula": "Cu2MgO4", "space_group": "Fd-3m", "property": "refractive index and optical absorption", "method": {"name": "r²SCAN by independent particles, moved to HSE06's gap, without excitons, local fields, phonons or spin–orbit coupling", "program": "dft", "known_error": "We have no test on magnets, and in our tests on 54 other crystals with direct gaps over 1.2 eV, it missed the refractive index measured below the gap by 3% on average."}, "notes": ["In a magnet one shift for all transitions is crude, and those within an ion's own shell, which colour many such crystals, are missing.", "The onsets share the error of HSE06's gap. In our tests on nine magnetic oxides of copper, HSE06's gap was always wider than the measured one, by 1.4 eV on average.", "Coordinates of k are in the reciprocal axes of the conventional cell.", "The remaining notes are on the crystal's structure and ground state.", "r²SCAN can choose the wrong magnetic order, or give one to a crystal that really has none."], "caution": "Some of these results are doubtful; see the notes after them.", "values": {"refractive_index_at_long_wavelengths": 2.5, "electronic_permittivity": 6.23, "refractive_index_at_589_nm": 2.88, "abbe_number": null, "onset_of_direct_absorption_at_1_per_μm_eV": 2.5, "onset_above_band_gap_eV": 0.41, "onset_of_direct_absorption_at_10_per_μm_eV": 2.72, "direct_absorption_at_589_nm_per_μm": 0, "efficiency_of_an_ideal_solar_cell_0.5_μm_thick_by_direct_absorption_percent": 10.2}, "structure": {"origin_choice": 2, "cell": {"a": 8.295}, "sites": [["Cu", "16c", 0, 0, 0], ["Mg", "8b", 0.375, 0.375, 0.375], ["O", "32e", 0.2386, 0.2386, 0.2386]], "relaxed_in": "r²SCAN", "starting_structure": "a calculated one from the Materials Project"}, "ground_state": {"method": "r²SCAN", "program": "dft", "energy_above_hull_meV_per_atom": 24, "magnetic_order": "ferromagnetic"}, "notes_on_the_results": {"notes": ["Every transition is moved up by 1.06 eV, which makes the least direct gap 2.47 eV, as in HSE06. The band gap in HSE06 is 2.09 eV, and without phonons nothing is absorbed between the two.", "The transition across r²SCAN's least direct gap, at a point near k = (0.85, 0, 0), is weak: its Kane energy 2|p|²/m is 0.12 eV, as a mean over polarisations. That is summed over the 2 transitions within about 0.03 eV of the lowest. The first transition at that point whose mean Kane energy is 1 eV or more lies 0.15 eV higher.", "Up to 9 eV, the mean ε₂, smoothed by 0.1 eV, has peaks of 11 at 3.1 eV, 14 at 3.8 eV and 2.9 at 7.0 eV.", "The index rises by 0.6226 from 656 to 486 nm, for an Abbe number of 3.0, which doesn't count, since the crystal absorbs at or near those wavelengths.", "Sunlight (AM1.5G) offers 12.6 mA/cm² above the band gap of 2.09 eV, of which a film 500 nm thick on a mirror, with no reflection at its front, absorbs 6.2 by direct transitions. With only the radiative loss of a perfect absorber with that gap, a film's efficiency would be 10.2%. With so indirect a gap a real film also absorbs with a phonon's help, as silicon does, and could be far more efficient.", "The remaining notes are on the crystal's structure and ground state.", "The crystal's relaxation began in space group C2/m with 14 atoms in the primitive cell, and ended within 0.03 Å of the higher symmetry of space group Fd-3m.", "Another structure of this formula, one from the Materials Project in space group I4_1/a, lies 12 meV per atom below the crystal.", "Without a U, the gap in r²SCAN of a compound with moments on an open d shell can be several times too narrow."]}, "run_times": {"this_property": ["HSE06 single point with band energies (14 atoms, 75 k-points, bands at 8 k-points, spin-polarised): 40 s on 16 vCPUs (Intel Xeon).", "r²SCAN single point with independent-particle optics, 2 runs (14 atoms, 8×8×8 k-mesh, spin-polarised): 23 s (1 k-point for the optics, 18 empty bands) and 2.4 min (35 empty bands, k·p interpolation between the k-points) on 16 vCPUs (Intel Xeon).", "Together these used 55 vCPU-minutes."]}}